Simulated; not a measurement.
{"material": "amorphous Si₅₈P₁₆Ti₁₅B₁₁ oxide", "nominal_atomic_percent": {"B": 3.64, "O": 66.94, "P": 5.29, "Si": 19.17, "Ti": 4.96}, "how_its_cells_were_made": "The learned potential PET-MAD-S 1.6 cooled 6 melts of about 99 atoms (starting temperature 4300 to 4500 K) at 120 K/ps, with its pressure corrected to DFT's, to 45% of their starting temperature, and then to 300 K in a few ps. VASP, in r²SCAN+rVV10 without spin, then relaxed each glass's atoms and volume at 0 K. Springs kept the hot anions from pairing. So fast a quench leaves more disorder than a real glass has, and the composition may really crystallise or unmix.", "cell": "Number 6 of 6. One cell's values scatter about the glass's.", "atoms_in_the_cell": {"B": 4, "O": 67, "P": 6, "Si": 19, "Ti": 4}, "structure": {"method": "A learned potential's quench, last relaxed in r²SCAN+rVV10 by our DFT code.", "cubic_cell_side_angstrom": 11.244, "positions_angstrom": {"B": [[0.89, 8.21, 7.75], [4.62, 0.58, 9.09], [6.37, 4.65, 0.06], [8.15, 7.04, 3.11]], "O": [[8.38, 0.89, 0.28], [8.94, 7.81, 9.03], [4.5, 8.37, 6.41], [9.46, 3.6, 6.73], [4.32, 2.27, 2.65], [7.26, 3.98, 5.12], [8.6, 2.07, 4.08], [0.32, 10.98, 4.77], [2.34, 3.0, 4.26], [0.6, 9.74, 2.13], [1.24, 6.9, 4.79], [0.23, 2.29, 3.08], [6.79, 3.24, 2.82], [10.94, 8.02, 0.43], [2.17, 5.65, 2.8], [1.5, 0.34, 7.08], [0.1, 2.32, 8.11], [8.97, 8.02, 3.58], [2.34, 0.59, 3.07], [4.69, 10.83, 10.0], [8.38, 1.22, 8.93], [9.61, 3.04, 10.38], [0.34, 9.3, 7.08], [9.92, 5.78, 10.38], [3.87, 1.08, 5.11], [7.01, 8.24, 7.25], [5.43, 3.96, 0.8], [3.82, 7.07, 4.28], [6.9, 9.39, 9.61], [8.84, 9.62, 1.2], [5.96, 5.6, 10.44], [8.71, 10.19, 7.89], [8.5, 10.83, 4.89], [7.05, 0.62, 6.97], [0.32, 7.79, 8.96], [2.37, 8.29, 0.77], [1.99, 7.58, 7.27], [0.38, 4.61, 4.17], [9.89, 0.34, 2.83], [6.25, 1.75, 4.74], [1.69, 0.99, 9.72], [9.59, 0.99, 6.78], [10.39, 5.85, 7.88], [4.29, 6.77, 1.68], [10.55, 0.52, 10.1], [8.24, 4.65, 8.75], [0.76, 0.96, 0.87], [4.62, 1.9, 9.49], [4.49, 0.29, 7.75], [5.09, 6.91, 8.45], [1.05, 10.11, 10.74], [4.87, 8.5, 11.09], [3.44, 6.43, 10.45], [4.65, 4.76, 3.24], [8.42, 5.9, 6.28], [11.07, 6.58, 2.69], [7.3, 6.25, 3.83], [2.64, 2.61, 7.9], [7.71, 4.38, 0.12], [4.16, 4.47, 8.88], [8.29, 6.85, 1.72], [2.36, 9.61, 5.4], [0.26, 2.56, 5.55], [5.87, 6.11, 6.08], [7.5, 0.26, 2.66], [5.11, 2.8, 7.03], [6.38, 10.46, 0.67]], "P": [[7.2, 2.75, 4.22], [0.79, 3.1, 4.19], [8.38, 0.42, 7.58], [8.66, 0.41, 3.7], [0.89, 6.07, 3.6], [0.71, 0.37, 10.77]], "Si": [[5.62, 7.43, 7.03], [9.24, 1.48, 10.31], [5.23, 3.56, 2.34], [3.72, 7.52, 0.38], [9.11, 5.01, 7.41], [7.18, 5.63, 5.3], [10.46, 2.38, 6.77], [3.76, 6.1, 3.04], [1.08, 10.36, 6.06], [7.84, 10.88, 1.17], [7.87, 8.85, 8.45], [8.88, 4.51, 10.26], [5.71, 9.77, 10.64], [4.63, 5.85, 9.54], [0.94, 8.99, 0.73], [3.27, 1.68, 3.75], [4.15, 2.98, 8.34], [10.26, 6.86, 9.17], [1.51, 1.52, 8.16]], "Ti": [[0.56, 0.16, 2.96], [5.23, 1.16, 6.31], [2.87, 7.93, 5.67], [9.65, 8.05, 1.81]]}}, "density": {"method": "The volume that VASP's r²SCAN+rVV10 gave after the learned potential's quench.", "known_error": "It was 4% from the measured density (root mean square) in 45 oxide glasses and dense films.", "g_per_cm3": 2.37}, "thermal_conductivity": {"method": "Calculated by the harmonic theory of Allen and Feldman, in r²SCAN+rVV10 without spin, by our plane-wave PAW DFT code. That relaxed the cell's atoms again at its volume, to 0.003 eV/Å, and found its force constants by perturbation theory, at 500 eV and Γ. They were interpolated to 4×4×4 wavevectors, with the long-ranged forces of the Born charges. A mode's diffusivity sums its couplings to the others by the heat flux, and we gave that sum's delta function a Gaussian's standard deviation of 1.5 meV, which is four spacings of the lower half of the modes. The modes have Bose–Einstein statistics, and the structure is frozen at every temperature. Anharmonicity, the long free paths of sound waves, any electrons' heat and a film's interfaces are left out.", "known_error": "It usually reads low, and it failed its check on films. For about 55 bulk oxide glasses at room temperature, it gave a median 0.8 of the measured value, and 0.65 to 1.1 for eight in ten. About a quarter of those were measured as diffusivities, which we multiplied by our own heat capacities. For 19 oxide and nitride films the median was 0.8 too, but that range was 0.5 to 1.6, and it predicted the changes between one laboratory's films no better than assuming none. In–Zn and In–Ga–Zn oxides read 0.45 to 0.75, and no oxide of Hf or Zr could be checked. Other temperatures are nearly unchecked, and the cold values can be much lower still, as Si₃N₄'s was at 100 K.", "cautions": ["Some of these results are doubtful; see the notes after them."], "at_300_k_w_per_m_k": 0.833, "along_x_y_and_z_at_300_k_w_per_m_k": [0.774, 0.89, 0.835], "by_temperature_w_per_m_k": {"100 K": 0.433, "150 K": 0.59, "200 K": 0.697, "250 K": 0.774, "300 K": 0.833, "400 K": 0.915, "500 K": 0.968, "600 K": 1.0}, "notes_on_the_results": {"cautions": ["In this cell, some interpolated modes away from Γ are imaginary, and are left out."]}}, "dielectric_response": {"method": "Perturbation theory in r²SCAN+rVV10 by our DFT code, on a shifted 2×2×2 mesh, with the ions' part from the harmonic modes at Γ. One soft mode can dominate that part in a cell.", "known_error": "These weren't themselves checked against measurements. In 356 oxide cells both constants were a median 2% above those of a method in VASP, whose static constant erred by about 25% against measured oxides. That one was 1.6 to 1.8 times too high for five of nine films with much La or Zr, and only 0.4 to 0.6 of the four highest measured constants, those of Nb₂O₅, SrTa₂O₆, LaLuO₃ and a bismuth borate.", "electronic_dielectric_constant": 2.4, "static_dielectric_constant": 4.87, "mean_born_charges_e": {"B": 2.19, "O": -1.68, "P": 3.69, "Si": 3.44, "Ti": 4.11}}, "run_times": ["r²SCAN+rVV10 relaxation, perturbation theory with a field and Allen–Feldman sums in our DFT code (100 atoms): 474 s on 16 vCPUs (AMD EPYC)."]}